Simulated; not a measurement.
{"formula": "MgHgSn2As4", "space_group": "I-4", "property": "lattice thermal conductivity", "of": {"temperature_K": 600}, "method": {"name": "the phonons' Boltzmann equation with three-phonon, four-phonon and isotope scattering, and wave-like tunnelling between branches, on forces from r²SCAN+rVV10", "program": "The DFT code, phono3py 4.13 and FourPhonon 1.3, with our own scripts for the force constants", "known_error": "In our test of r²SCAN near 300 K on 7 crystals with such strongly damped phonons, it was typically a factor of 1.4 from the measured value, and mostly too low."}, "notes": ["Mg and Hg are ordered here on sites with like surroundings, over which a real sample may mix them at random. The conductivity is the ordered model's. Scattering by disorder is left out, so the disordered alloy's may be several times lower, above all where it mixes unlike masses.", "The conductivity is a mean over directions, for the perfect lattice as it is at 0 K, whether or not that survives to this temperature.", "The force constants were fitted to the forces in 178 randomly displaced supercells, without the long-range forces of Born charges, for which the crystal's gap in r²SCAN+rVV10 is too narrow.", "The strongest bonds set the cubic forces' share, which says little of a loosely held atom.", "The carriers' medians are weighted by the heat that each mode carries, and that of the free path needn't be the product of the other two. These medians follow whichever modes still carry the heat, so more scattering can raise them.", "Branches are counted from the lowest at each wavevector.", "The phonons' mesh has 1,210 wavevectors, and a listed mode's share of the heat is that of all its equivalent wavevectors together. The modes nearest Γ also stand for the longer waves that the mesh misses, so their shares, and those of the lowest frequencies, depend on the mesh. The four-phonon rates are sampled at random, so the lifetime and share of a mode that is scattered mostly that way can be far off.", "Tunnelling between branches is in the conductivity, and is left out of the shares of the heat and of the medians.", "The grains' walls are taken to scatter every phonon. The values by axis within one grain have the bulk crystal's tunnelling.", "An element's sites are numbered in the order in which the structure lists them.", "Wavevectors q are in the reciprocal axes of the conventional cell.", "The values leave out spin–orbit coupling.", "The remaining notes are on the crystal's structure and ground state.", "The ground state's two gaps alone don't show whether spin–orbit coupling has inverted the bands."], "caution": "Some of these results are doubtful; see the notes after them.", "values": {"conductivity_W_per_m_K": 1.0, "conductivity_by_axis_W_per_m_K": {"a": 1.1, "b": 1.1, "c": 0.95}, "isotopically_pure_conductivity_W_per_m_K": 1.0, "conductivity_in_100_nm_grains_W_per_m_K": 0.71, "conductivity_by_axis_within_one_100_nm_grain_W_per_m_K": {"a": 0.77, "b": 0.77, "c": 0.6}, "frequency_below_which_heat_is_carried_in_100_nm_grains_cm-1": {"50%": 50, "90%": 101}, "percent_of_heat_by_the_lowest_three_branches_in_100_nm_grains": 44, "lattice_thermal_diffusivity_mm2_per_s": 0.71, "isochoric_heat_capacity_MJ_per_m3_K": 1.47, "heat_carriers": {"median_free_path_nm": 25, "median_speed_km_per_s": 1.6, "median_lifetime_ps": 17, "percent_of_heat_capacity_that_carries_half_the_heat": 0.36}, "frequency_below_which_heat_is_carried_cm-1": {"50%": 21, "90%": 90}, "percent_of_heat_by_frequency_cm-1": {"0 to 20": 47, "20 to 40": 15, "40 to 60": 14, "60 to 80": 9, "80 to 100": 7, "100 to 120": 3, "over 120": 4}, "percent_of_heat_by_branch": {"1": 33, "2": 22, "3": 7, "4": 4, "5": 5, "6": 7, "7 to 24": 21}, "modes_that_carry_the_most_heat": [{"branch": 1, "at": "q = (1/11, 0, 0)", "equivalent_wavevectors": 4, "frequency_cm-1": 11, "speed_km_per_s": 2.1, "lifetime_ps": 130, "percent_of_heat": 7.1}, {"branch": 2, "at": "q = (1/11, 0, 0)", "equivalent_wavevectors": 4, "frequency_cm-1": 12, "speed_km_per_s": 2.2, "lifetime_ps": 120, "percent_of_heat": 6.6}, {"branch": 1, "at": "q = (1/11, 0, 1/5)", "equivalent_wavevectors": 8, "frequency_cm-1": 11, "speed_km_per_s": 1.5, "lifetime_ps": 130, "percent_of_heat": 6.2}, {"branch": 1, "at": "q = (1/11, 1/11, 0)", "equivalent_wavevectors": 4, "frequency_cm-1": 11, "speed_km_per_s": 1.5, "lifetime_ps": 180, "percent_of_heat": 4.0}, {"branch": 1, "at": "q = (0, 0, 1/5)", "equivalent_wavevectors": 2, "frequency_cm-1": 13, "speed_km_per_s": 2.1, "lifetime_ps": 120, "percent_of_heat": 3.5}, {"branch": 2, "at": "q = (0, 0, 1/5)", "equivalent_wavevectors": 2, "frequency_cm-1": 13, "speed_km_per_s": 2.1, "lifetime_ps": 120, "percent_of_heat": 3.5}, {"branch": 2, "at": "q = (1/11, 0, 1/5)", "equivalent_wavevectors": 8, "frequency_cm-1": 17, "speed_km_per_s": 2.0, "lifetime_ps": 37, "percent_of_heat": 3.2}, {"branch": 3, "at": "q = (1/11, 0, 0)", "equivalent_wavevectors": 4, "frequency_cm-1": 18, "speed_km_per_s": 3.4, "lifetime_ps": 20, "percent_of_heat": 2.7}], "heat_capacity_weighted_anharmonic_linewidth_percent_of_frequency": 4.8, "that_linewidth_without_four_phonon_scattering_percent": 2.9, "cubic_forces_at_classical_thermal_displacements_percent_of_harmonic": 27, "four_phonon_percent_of_heat_carrying_phonons_scattering": 36, "tunnelling_percent_of_conductivity": 11}, "structure": {"cell": {"a": 6.095, "c": 11.921}, "sites": [["Mg", "2a", 0, 0, 0], ["Hg", "2c", 0, 0.5, 0.25], ["Sn", "2b", 0, 0, 0.5], ["Sn", "2d", 0, 0.5, 0.75], ["As", "8g", 0.2467, 0.2518, 0.8766]], "relaxed_in": "r²SCAN+rVV10", "starting_structure": "a calculated one from the Open Quantum Materials Database"}, "ground_state": {"method": "r²SCAN+rVV10", "program": "dft", "energy_above_hull_meV_per_atom": 13, "magnetic_order": "none"}, "notes_on_the_results": {"notes": ["The conductivity would be 66% higher without four-phonon scattering, and unchanged in the relaxation-time approximation.", "Our own correction for the longest sound waves, which phono3py's mesh samples poorly, gives 15% of the conductivity.", "Tunnelling isn't calculated again for the mean values without four-phonon scattering, with one isotope of each element and in grains, but is held at 0.11 W/(m K).", "By the fitted force constants, the lowest optical mode at Γ is 36 cm⁻¹, moving the atoms mostly perpendicular to c, with 46% of its kinetic energy on Hg, 31% on As and 17% on Sn (17% on Sn1); and the lowest mode of the waves that double the cell, at the zone-boundary point q = (0, 0, 1), is 28 cm⁻¹, moving the atoms mostly perpendicular to c, with 76% of its kinetic energy on Hg and 19% on As. Under 40 cm⁻¹ the fit can be off by tens of cm⁻¹, and can hide a weak instability.", "At 600 K its phonons are strongly damped. Heat then also shifts their frequencies, which is left out, and can change the value by a third or more.", "A separate calculation of its harmonic spectrum, by frozen waves, found no imaginary mode at its own wavevectors.", "The remaining notes are on the crystal's structure and ground state.", "In r²SCAN+rVV10, a gap as narrow as this crystal's is often half the real one, or less."]}, "run_times": {"this_property": ["Drawing of randomly displaced supercells: 2 s on 4 vCPUs (AMD EPYC).", "r²SCAN+rVV10 single point, 182 runs: from 13 s (32 atoms, 16 k-points) to 89 s (40 atoms, 60 k-points) on 16 vCPUs, summing to 85 min.", "phono3py and FourPhonon, phonon Boltzmann transport with three-phonon scattering and randomly sampled four-phonon processes, after a fit of force constants to given forces (8 atoms, 1,210 three-phonon q-points): 3.1 min on 16 vCPUs (AMD EPYC).", "Together these used 24 vCPU-hours."]}}